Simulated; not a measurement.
{"formula": "Rb2InTiI6", "space_group": "P-1", "property": "refractive index and optical absorption", "method": {"name": "r²SCAN+U+rVV10 by independent particles, moved to HSE06's gap, without excitons, local fields, phonons or spin–orbit coupling", "program": "dft", "known_error": "We have no test on magnets, and in our tests on 54 other crystals with direct gaps over 1.2 eV, it missed the refractive index measured below the gap by 3% on average."}, "notes": ["In a magnet one shift for all transitions is crude, and those within an ion's own shell, which colour many such crystals, are missing. If p, d or f levels of I form a band edge, spin–orbit coupling mixes them, which can brighten a weak or forbidden transition, though not one that parity forbids, and can shrink the spread between polarisations.", "Spin–orbit coupling, which is left out, narrows the band gap by an estimated 0.05 eV, and may move the onsets by as much.", "HSE06 can hold up moments and open a false gap in a compound that is really a metal, as many with one d electron or a mixed valence are.", "The onsets share the error of HSE06's gap. In our tests on 44 magnetic insulators of 3d metals, HSE06 missed the measured gap, mostly an edge of absorption, by 0.7 eV on average, and was usually too wide.", "The remaining notes are on the crystal's structure and ground state.", "In our tests on five chlorides and bromides, the gap in r²SCAN with a U was up to 1.5 eV too narrow.", "r²SCAN+U+rVV10 can choose the wrong magnetic order, or give one to a crystal that really has none.", "A U can give moments to a compound with one d electron that really has none, as it does the metal SrVO₃, and VO₂, whose ions really pair.", "With a U, an order of the d orbitals can distort a crystal far more than it really does."], "caution": "Some of these results are doubtful; see the notes after them.", "values": {"refractive_index_at_long_wavelengths": 2.22, "electronic_permittivity": 4.92, "refractive_index_at_589_nm": 2.35, "refractive_index_at_589_nm_by_polarisation": {"at 31° from a": 2.08, "at 14° from b": 2.29, "at 51° from c": 2.65}, "birefringence_at_long_wavelengths": 0.084, "birefringence_at_589_nm": 0.571, "abbe_number": null, "onset_of_direct_absorption_at_1_per_μm_eV": 1.71, "onset_above_band_gap_eV": 0.0, "onset_of_direct_absorption_at_10_per_μm_eV": 2.54, "direct_absorption_at_589_nm_per_μm": 8.6, "efficiency_of_an_ideal_solar_cell_0.5_μm_thick_by_direct_absorption_percent": 28.5}, "structure": {"cell": {"a": 7.994, "b": 8.255, "c": 8.532, "alpha": 62.31, "beta": 62.85, "gamma": 63.31}, "sites": [["Rb", "2i", 0.2562, 0.2265, 0.2668], ["In", "1a", 0, 0, 0], ["Ti", "1h", 0.5, 0.5, 0.5], ["I", "2i", 0.1798, 0.3531, 0.6746], ["I", "2i", 0.2727, 0.7856, 0.6807], ["I", "2i", 0.3584, 0.7556, 0.1902]], "relaxed_in": "r²SCAN+U+rVV10 (U = 1.4 eV on Ti)", "starting_structure": "a calculated one from the Alexandria database"}, "ground_state": {"method": "r²SCAN+U+rVV10", "program": "dft", "energy_above_hull_meV_per_atom": 43, "magnetic_order": "antiferromagnetic"}, "notes_on_the_results": {"notes": ["Every transition is moved up by 0.62 eV, which makes the least direct gap 1.71 eV, as in HSE06. That is also its band gap.", "The transition across r²SCAN+U+rVV10's least direct gap is weak: its Kane energy 2|p|²/m is 0.49 eV, as a mean over polarisations. The first transition at that point whose mean Kane energy is 1 eV or more lies 1.33 eV higher.", "Some polarisation reaches 1 per μm at 1.71 eV, and at 1.89 eV all of them do, a spread of 0.18 eV. The first polarisation lies at 20° from a and the last at 61° from c, 89° apart.", "Up to 9 eV, the mean ε₂, smoothed by 0.1 eV, has 6 peaks, of which the lowest in energy and the most prominent are 1.9 at 2.0 eV, 3.1 at 2.7 eV, 3.3 at 3.6 eV and 5.1 at 7.9 eV.", "Light of 589 nm lies above the direct gap, so the index there is the real part of a complex one, which we haven't tested and which can change fast with the wavelength. The mean index rises by 0.1357 from 656 to 486 nm, for an Abbe number of 9.9, which doesn't count, since the crystal absorbs at or near those wavelengths.", "Sunlight (AM1.5G) offers 22.3 mA/cm² above the band gap of 1.71 eV, of which a film 500 nm thick on a mirror, with no reflection at its front, absorbs 22.0. With only the radiative loss of a perfect absorber with that gap, a film's efficiency would be 28.5%.", "The remaining notes are on the crystal's structure and ground state.", "The crystal's relaxation began in space group R-3 with 10 atoms in the primitive cell, and didn't keep that symmetry."]}, "run_times": {"this_property": ["HSE06 single point with band energies (20 atoms, 6 k-points, bands at 7 k-points, spin-polarised): 1.9 min on 32 vCPUs (Intel Xeon).", "r²SCAN+U+rVV10 single point with independent-particle optics (20 atoms, 60 k-points, 30-point k-mesh for the optics, 295 bands, k·p interpolation between the k-points, spin-polarised): 3.8 min on 16 vCPUs (Intel Xeon).", "r²SCAN+U+rVV10 single point with independent-particle optics (20 atoms, 60 k-points, 1 k-point for the optics, 46 empty bands, spin-polarised): 5.6 min on 16 vCPUs (Intel Xeon).", "Together these used 3.5 vCPU-hours."]}}